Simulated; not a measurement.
{"formula": "KBaGdWO6", "space_group": "F-43m", "property": "magnetic ordering temperature, exchange couplings and magnons", "method": {"name": "r²SCAN fit to collinear orders' energies, with a classical Monte Carlo", "program": "The DFT code and UppASD 6.0.2", "known_error": "Our tests had too few crystals with such spins to give its error."}, "notes": ["These values belong to the calculated collinear order, which may well not be the real one, and another order would have others.", "The couplings are from the energies of collinear orders, with the relaxed crystal held. 10 runs were made, in cells of up to 40 atoms. The k-meshes have 16 to 36 points.", "The magnons are from linear spin-wave theory without anisotropy.", "The Curie–Weiss temperature is much rougher than an ordering temperature, and can have the wrong sign where couplings compete.", "A coupling's neighbours are the number of such pairs that an atom of its first site has, on average.", "With the same couplings, quantum spins S would have mean-field and Curie–Weiss temperatures (S + 1)/S times as large as these classical ones.", "The model leaves out the spins' dipolar energy, which matters where they order at a few kelvin.", "The values leave out spin–orbit coupling.", "The remaining notes are on the crystal's structure and ground state.", "The gap in r²SCAN is typically 20 to 30% too narrow, by our tests.", "r²SCAN can choose the wrong magnetic order, or give one to a crystal that really has none."], "caution": "The crystal's structure or ground state is in some doubt; see the notes after the results.", "structure": {"cell": {"a": 8.402}, "sites": [["K", "4a", 0, 0, 0], ["Ba", "4b", 0.5, 0.5, 0.5], ["Gd", "4c", 0.25, 0.25, 0.25], ["W", "4d", 0.75, 0.75, 0.75], ["O", "24g", 0.5209, 0.25, 0.25]], "relaxed_in": "r²SCAN", "starting_structure": "a calculated one from the Materials Project"}, "values": {"curie_temperature_K": 0.74, "mean_field_temperature_K": 0.98, "curie_weiss_temperature_K": 0.98, "model_keeps_the_order": true, "magnon_bandwidth_meV": 0.11, "spin_wave_stiffness_meV_Å2": 0.35, "exchange_stiffness_pJ_per_m": 0.01, "mean_spins_with_what_they_induce_μB": {"Gd": 7.0}, "chief_couplings": [{"pair": "Gd–Gd", "distance_Å": 5.94, "neighbours": 12, "J_meV": 0.03}, {"pair": "Gd–Gd", "distance_Å": 8.4, "neighbours": 6, "J_meV": -0.01}]}, "ground_state": {"method": "r²SCAN", "program": "dft", "energy_above_hull_meV_per_atom": 1, "magnetic_order": "ferromagnetic", "kind_of_order_is_decided_in_this_method": false}, "notes_on_the_results": {"notes": ["They are fitted to E = −Σ J e·e over pairs of unit vectors, so a positive J favours parallel spins. There are 2 couplings, out to 8.4 Å, which take in those of longer bonds. The fit misses the energies by 0.01 meV per spin, where those energies span 0.21 meV per spin.", "All of one atom's couplings add up to: Gd +0.25 meV.", "In the model this order is stable against every small turn, so no spiral, canting or other order lies lower.", "The remaining notes are on the crystal's structure and ground state.", "The magnetic order is undecided, since the lowest states are too close to rank with confidence.", "The gap depends on the order: in r²SCAN and on the same k-points, another state, with opposed spins and no net moment, has a gap that is 0.08 eV wider."]}, "run_times": {"this_property": ["r²SCAN single point, 6 runs (spin-polarised): from 28 s (20 atoms, 32 k-points) to 59 s (40 atoms, 16 k-points) on 4 vCPUs (Intel Xeon), summing to 4.1 min.", "r²SCAN single point, 4 runs (40 atoms, 16 k-points, spin-polarised): 17 to 24 s each on 16 vCPUs (Intel Xeon), summing to 83 s.", "UppASD, classical Heisenberg Monte Carlo temperature scan with the model's ground state and spin waves (1 spin and 9 couplings per cell, supercells of some thousands of spins): 16 s on 16 vCPUs (Intel Xeon).", "Together these used 43 vCPU-minutes."]}}